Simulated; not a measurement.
{"formula": "La2Au17", "space_group": "R-3m", "property": "Bader charges", "method": {"name": "r²SCAN, with Bader's analysis of the density", "program": "our DFT code", "known_error": "In our tests on over 100 crystals, our DFT code's and VASP's mean charges of an element differed by 0.01 e in the median, and by about 0.3 e at most, in perchlorates, where our DFT code's match a calculation with all the electrons."}, "notes": ["Sites are numbered by element in the order of the structure's list, and are given only where an element's atoms differ by 0.05 e or more.", "A Bader charge is not an oxidation state: in a salt it's usually smaller, and in an alloy it also counts how the atoms share the space.", "Our own script averages the atoms' charges, and gives any maximum of the density on a bond between two like atoms of a non-metal or metalloid to those atoms.", "Electrons between the atoms, as in an electride, count as an atom's unless the density has a maximum there.", "The values leave out spin–orbit coupling."], "structure": {"cell": {"a": 9.594, "c": 14.188}, "sites": [["La", "6c", 0, 0, 0.337], ["Au", "6c", 0, 0, 0.1029], ["Au", "9d", 0.5, 0, 0.5], ["Au", "18f", 0.3024, 0, 0], ["Au", "18h", 0.1613, 0.8387, 0.4817]], "relaxed_in": "r²SCAN", "starting_structure": "a calculated one from the Alexandria database"}, "values": {"mean_charges_e": {"La": 1.84, "Au": -0.22}, "charges_of_unlike_sites_e": {"Au1": -0.18, "Au2": -0.14, "Au3": -0.24, "Au4": -0.24}, "mean_basin_volumes_Å3": {"La": 21.8, "Au": 19.6}}, "ground_state": {"method": "r²SCAN", "program": "our DFT code", "energy_above_hull_meV_per_atom": 26, "magnetic_order": "none"}, "run_times": {"this_property": ["Our DFT code, r²SCAN single point with Bader charges (19 atoms, 256 k-points): 32 s on 16 vCPUs (Intel Xeon)."]}}